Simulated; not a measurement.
{"formula": "BaSn2O3", "space_group": "C2/c", "property": "Raman spectrum", "method": {"name": "harmonic modes at Γ, from force constants, Born charges and Raman tensors by perturbation theory in r²SCAN, with Placzek's formula for a powder's areas at 532 nm and 300 K, off resonance", "program": "The DFT code, with our own scripts for the modes, their symmetries and their areas", "known_error": "In our tests on 40 insulators, half of 110 measured Raman lines were met within 1.4%, and nine in ten within 7%; the line of largest area was the one that is measured strongest in 8 of 10 crystals (whose spectra we took from memory), and no efficiency was set against a measured one."}, "notes": ["Strongest means of largest area. Widths aren't calculated, and a narrow line may stand taller.", "Only a few kinds of bond are examined in naming a mode's motion, so it may also stretch others.", "Wavevectors q are in the reciprocal axes of the conventional cell. After ≡ comes the shortest equivalent one.", "The values leave out spin–orbit coupling.", "The remaining notes are on the crystal's structure and ground state.", "The gap in r²SCAN is typically 20 to 30% too narrow, by our tests."], "caution": "Some of these results are doubtful; see the notes after them.", "values": {"lines_allowed_by_symmetry": 18, "strongest_line_cm-1": 96, "strongest_line_percent_of_area": 24, "strongest_line_efficiency_1e-9_per_cm_per_sr": 1400, "total_efficiency_1e-9_per_cm_per_sr": 5900, "lines": [{"frequency_cm-1": 48, "symmetry": "Bg", "area_percent_of_strongest": null, "kinetic_energy_and_motion": "Ba 86%"}, {"frequency_cm-1": 56, "symmetry": "Bg", "area_percent_of_strongest": 62, "kinetic_energy_and_motion": "Sn 78%, O 15%"}, {"frequency_cm-1": 76, "symmetry": "Ag", "area_percent_of_strongest": 19, "kinetic_energy_and_motion": "Ba 85%"}, {"frequency_cm-1": 94, "symmetry": "Bg", "area_percent_of_strongest": 29, "kinetic_energy_and_motion": "Sn 93%"}, {"frequency_cm-1": 96, "symmetry": "Ag", "area_percent_of_strongest": 100, "kinetic_energy_and_motion": "Sn 83%"}, {"frequency_cm-1": 138, "symmetry": "Bg", "area_percent_of_strongest": 2, "kinetic_energy_and_motion": "Ba 65%, Sn 20%, O 15%"}, {"frequency_cm-1": 153, "symmetry": "Ag", "area_percent_of_strongest": 54, "kinetic_energy_and_motion": "Sn 56%, O 42%"}, {"frequency_cm-1": 154, "symmetry": "Bg", "area_percent_of_strongest": "<1", "kinetic_energy_and_motion": "O 50%, Ba 36%"}, {"frequency_cm-1": 211, "symmetry": "Ag", "area_percent_of_strongest": 39, "kinetic_energy_and_motion": "Sn 89%"}, {"frequency_cm-1": 228, "symmetry": "Ag", "area_percent_of_strongest": 51, "kinetic_energy_and_motion": "O 52%, Sn 46%"}, {"frequency_cm-1": 228, "symmetry": "Bg", "area_percent_of_strongest": 14, "kinetic_energy_and_motion": "Sn 73%, O 23%"}, {"frequency_cm-1": 264, "symmetry": "Bg", "area_percent_of_strongest": 2, "kinetic_energy_and_motion": "O 95%"}, {"frequency_cm-1": 281, "symmetry": "Ag", "area_percent_of_strongest": 30, "kinetic_energy_and_motion": "O 91%"}, {"frequency_cm-1": 410, "symmetry": "Bg", "area_percent_of_strongest": 1, "kinetic_energy_and_motion": "O 94%; stretches Sn–O"}, {"frequency_cm-1": 414, "symmetry": "Ag", "area_percent_of_strongest": 4, "kinetic_energy_and_motion": "O 95%; stretches Sn–O"}, {"frequency_cm-1": 500, "symmetry": "Bg", "area_percent_of_strongest": "<1", "kinetic_energy_and_motion": "O 96%; stretches Sn–O"}, {"frequency_cm-1": 536, "symmetry": "Ag", "area_percent_of_strongest": 3, "kinetic_energy_and_motion": "O 97%; stretches Sn–O"}, {"frequency_cm-1": 636, "symmetry": "Bg", "area_percent_of_strongest": 3, "kinetic_energy_and_motion": "O 94%; stretches Sn–O"}], "optical_modes_by_where_symmetry_allows_them": {"Raman": "8Ag + 10Bg", "infrared": "7Au + 8Bu"}, "mean_electronic_permittivity": 5.4}, "structure": {"cell": {"a": 5.69, "b": 10.82, "c": 8.152, "beta": 90.81}, "sites": [["Ba", "4e", 0, 0.0125, 0.25], ["Sn", "8f", 0.0063, 0.3238, 0.5066], ["O", "4e", 0, 0.6285, 0.25], ["O", "8f", 0.1341, 0.1418, 0.5189]], "relaxed_in": "r²SCAN", "starting_structure": "a calculated one from the Open Quantum Materials Database"}, "ground_state": {"method": "r²SCAN", "program": "dft", "energy_above_hull_meV_per_atom": 83, "magnetic_order": "none"}, "notes_on_the_results": {"notes": ["Its lines under 50 cm⁻¹ aren't counted among the strongest, in the shares or in the efficiencies. They lie close to the laser's own line, and their areas go nearly as the inverse square of an unsure frequency. As calculated, and in percent of the strongest line above 50 cm⁻¹, the area is 7 at 48 cm⁻¹.", "In the vibration at 96 cm⁻¹, with the largest move of an atom taken as 0.1 Å, the first-order changes of length include −0.01 to +0.02 Å for Sn–O (2.05 to 2.10 Å long, and changing most at 2.10) and −0.05 to +0.03 Å for Ba–O (2.64 to 3.11 Å long, and changing most at 3.11).", "For the three strongest lines above 50 cm⁻¹, the sites with at least 15% of the kinetic energy are: Sn (83%) in the Ag line at 96 cm⁻¹; Sn (78%) and O1 (15%) in the Bg line at 56 cm⁻¹; Sn (56%) and O1 (34%) in the Ag line at 153 cm⁻¹. An element's sites are numbered in the structure's order.", "With a least direct gap of only 1.79 eV in r²SCAN, the Raman strengths are rough, and in our test a gap of 1.2 eV gave ZnO the wrong strongest line. They grow fast as a gap narrows, so any error in the gap shows in them, and a laser of 2.33 eV that is near the real gap, or above it, gives other strengths, by resonance.", "The polar mode at 34 cm⁻¹ is so soft that a small error in the forces would move it far.", "Its harmonic spectrum, by frozen waves, has a mode of 14i cm⁻¹ at the zone-boundary point q = (1, 0, 0) ≡ (0, 1, 0), so the crystal may distort at 0 K, and all of this is for the undistorted structure."]}, "run_times": {"this_property": ["r²SCAN DFPT Γ-point phonons, permittivity and Born charges with their ground state (12 atoms, 60 k-points, further k-points of its own for the field's response): 36 s on 16 vCPUs (AMD EPYC).", "r²SCAN DFPT Γ-point phonons with their ground state (12 atoms, 240 k-points): 5 s on one H100 GPU.", "r²SCAN DFPT Raman tensors and χ⁽²⁾ with their ground state (12 atoms, 48 k-points, 144-point k-mesh for the density and further k-points of its own for the field's response): 3.0 min on 16 vCPUs (AMD EPYC).", "Together these used 57 vCPU-minutes and 5 s of an H100."]}}